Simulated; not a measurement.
{"formula": "La3Te4Br", "space_group": "Pnma", "property": "electric field gradients and quadrupole couplings", "method": {"name": "r²SCAN+rVV10", "program": "dft", "known_error": "In our tests on 74 crystals, 83 quadrupole couplings of various elements lay typically 10% from the measured ones, and within 25% four times in five, though small ones can be far off."}, "notes": ["The gradients are for atoms at rest. Vzz is the tensor's principal value of largest size. A coupling is the size of eQVzz/h, for the isotope's tabulated quadrupole moment Q (Stone, IAEA, INDC(NDS)-0833, 2021). A site's number counts its element's sites in the structure's order.", "Spin–orbit coupling is left out, which can move the gradients at and beside Te. In our tests it moved some heavy elements' by next to nothing, and Bi's in Bi₂Se₃ by over half.", "The remaining notes are on the crystal's structure and ground state.", "The ground state's band edges weren't searched for again with spin–orbit coupling, so its gap with that may be too wide. The ground state's two gaps alone don't show whether spin–orbit coupling has inverted the bands.", "With spin–orbit coupling a gap in r²SCAN+rVV10 is usually too narrow, unless the bands are inverted, so it needn't be nearer the real one than the gap without."], "caution": "The crystal's structure or ground state is in some doubt; see the notes after the results.", "values": {"sites": {"La1": {"Vzz_1e21_V_per_m2": 2.74, "asymmetry": 0.67, "isotope": "139La", "quadrupole_coupling_size_MHz": 13.6, "highest_NQR_line_MHz": 2.78}, "La2": {"Vzz_1e21_V_per_m2": 4.41, "asymmetry": 0.65, "isotope": "139La", "quadrupole_coupling_size_MHz": 22.0, "highest_NQR_line_MHz": 4.5}, "La3": {"Vzz_1e21_V_per_m2": 2.49, "asymmetry": 0.39, "isotope": "139La", "quadrupole_coupling_size_MHz": 12.4, "highest_NQR_line_MHz": 2.61}, "Te1": {"Vzz_1e21_V_per_m2": -8.23, "asymmetry": 0.06}, "Te2": {"Vzz_1e21_V_per_m2": -10.1, "asymmetry": 0.28}, "Te3": {"Vzz_1e21_V_per_m2": -8.34, "asymmetry": 0.22}, "Te4": {"Vzz_1e21_V_per_m2": -7.66, "asymmetry": 0.52}, "Br": {"Vzz_1e21_V_per_m2": 8.04, "asymmetry": 0.18, "Vzz_axis": "at 46° to its shortest bond (to La)", "isotope": "79Br", "quadrupole_coupling_size_MHz": 60.0, "highest_NQR_line_MHz": 30.2}}}, "structure": {"cell": {"a": 16.434, "b": 4.393, "c": 14.335}, "sites": [["La", "4c", 0.1194, 0.25, 0.2506], ["La", "4c", 0.1323, 0.25, 0.5745], ["La", "4c", 0.3742, 0.25, 0.4104], ["Te", "4c", 0.2172, 0.25, 0.0485], ["Te", "4c", 0.2322, 0.25, 0.7777], ["Te", "4c", 0.4275, 0.25, 0.919], ["Te", "4c", 0.476, 0.25, 0.6131], ["Br", "4c", 0.4323, 0.25, 0.203]], "relaxed_in": "r²SCAN+rVV10", "starting_structure": "a calculated one from the Materials Project"}, "ground_state": {"method": "r²SCAN+rVV10", "program": "dft", "energy_above_hull_meV_per_atom": 0, "magnetic_order": "none"}, "notes_on_the_results": {"notes": ["By Löwdin's projections, Br's p orbital along the axis of Vzz holds 1.72 electrons, and the two across it 1.79 each on average. These counts move charge from anions to cations, so they compare only between sites with like neighbours, and to about 0.03 electron. In our tests an imbalance of under 0.2 electron followed the gradient poorly.", "The remaining notes are on the crystal's structure and ground state.", "In r²SCAN+rVV10, a gap as narrow as this crystal's is often half the real one, or less."]}, "run_times": {"this_property": ["r²SCAN+rVV10 single point with electric field gradients (32 atoms, 40 k-points): 35 s on 16 vCPUs (AMD EPYC).", "r²SCAN+rVV10 single point (32 atoms, 40 k-points): 69 s on 16 vCPUs (AMD EPYC).", "Together these used 28 vCPU-minutes."]}}